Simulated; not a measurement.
{"material": "GaN with Mg on 12.5% of the cation sites and Ge on 12.5% of the cation sites, stress-free", "wanted": "its permittivity, stiffness and piezoelectric constants", "series": ["GaN with 6 Mg on cation sites and 6 X on cation sites, in a cell of 48 formula units, stress-free: the element X changes", "GaN with 6 X on cation sites and 6 Ge on cation sites, in a cell of 48 formula units, stress-free: the element X changes", "GaN with n Mg on cation sites and n Ge on cation sites, in a cell of 48 formula units, stress-free: the number n changes"], "method": "Plane-wave PAW DFT in our DFT code, at 0 K, in a neutral periodic cell of 48 formula units, Ga36Mg6Ge6N48, with a smooth cutoff centred at 570 eV (510 in HSE06). Structures were searched with the learned potential PET-MAD, and relaxed on the forces of r²SCAN+rVV10. The cations are in one fixed quasi-random arrangement. The cell's a and c are relaxed, and it keeps its hexagonal shape. Values in r²SCAN, PBEsol, LDA and HSE06 are each relaxed again in that functional, on its own lattice. Gaps are between the last filled and the first empty level on four k-points that include Γ, after a search for lower electronic states. Optical permittivities and Born charges are by perturbation theory, on k-points that our DFT code refines. The ions' harmonic response, the stiffness and the Berry phases are by finite differences on a shifted 2×2×2 k-mesh, and in HSE06 on those four points.", "definitions": "Permittivities are relative and at fixed strain, stiffnesses are at fixed field, and piezoelectric constants are the proper ones. All are those of one domain, with no part from moving walls, hopping defects or a change of phase. Axis 3 is c, from a cation to the anion that it bonds along c, and the tensors are averaged about it. d33f = e33/C33 and e31f = e31 − e33·C13/C33 are a clamped film's, kt² = e33²/(e33² + ε₀·ε33·C33), and the sound speed is the longitudinal one at open circuit. The effective polar frequency is that at which one vibration with all the Born charges' strength would give the ions' part of the permittivity. The shifts are means along axis 3, for a field or a strain along it, and linearity is tested only there. Coordinations are Hoppe's effective ones.", "known_errors": ["Mean errors of r²SCAN+rVV10 against measurements at room temperature, with marks that were set beforehand: undoped wurtzites' stiffness, 5% on 15 values (mark 10%); undoped wurtzites' piezoelectric constants, 17% on 6 values (mark 20%); undoped wurtzites' static permittivity, 8% on 5 values (mark 15%); d33 in wurtzite alloys other than AlScN, 57% on 4 values (mark 30%), which misses; their gain in d33, 37% on 6 changes with doping (mark 50%); wurtzites' optical permittivity, 12% on 11 values (mark 10%) and 37% on 5 changes with doping (mark 50%), which misses.", "For GaN alone, the sizes were off by these amounts: static permittivity +0 to +1% (2 values); stiffness −2 to +5% (5 values); optical permittivity +1% (1 value).", "Most alloys' measured values are films' or resonators', and laboratories differ by up to about half, so that error may not all be the method's. Strained films, GaN's piezoelectric constants and hosts other than AlN, GaN and ZnO weren't checked against measurements.", "Against denser k-meshes, in three alloys, the semilocal permittivities, stiffnesses and e33 moved by 0.2% at most, and the shears' e by under 2%.", "In 8 polar cells VASP, along our DFT code's patterns of shifts, differed on average by 12.6% in the ions' part of ε33, 1.2% in e33 and 0.3% in C33.", "In 12 nitride alloys, the standard deviation between two or three quasi-random arrangements was 0 to 8% in e33, 1 to 12% in d33f and 0 to 5% in ε33."], "phases": {"wurtzite": {"static_permittivity_33": {"r²SCAN+rVV10": 10.66, "r²SCAN": 10.75, "PBEsol": 11.41, "LDA": 10.93, "HSE06": 10.39}, "static_permittivity_11": {"r²SCAN+rVV10": 9.66, "r²SCAN": 9.73, "PBEsol": 10.31, "LDA": 9.9, "HSE06": 9.38}, "optical_permittivity_33": {"r²SCAN+rVV10": 5.51, "r²SCAN": 5.5, "PBEsol": 6.06, "LDA": 5.84, "HSE06": 5.17}, "optical_permittivity_11": {"r²SCAN+rVV10": 5.33, "r²SCAN": 5.33, "PBEsol": 5.84, "LDA": 5.64, "HSE06": 5.02}, "e33_C_per_m2": {"r²SCAN+rVV10": 0.86, "r²SCAN": 0.79, "PBEsol": 0.83, "LDA": 0.9, "HSE06": 0.83}, "e31_C_per_m2": {"r²SCAN+rVV10": -0.44, "r²SCAN": -0.41, "PBEsol": -0.43, "LDA": -0.47, "HSE06": -0.42}, "e15_C_per_m2": {"r²SCAN+rVV10": -0.31, "r²SCAN": -0.28, "PBEsol": -0.3, "LDA": -0.33, "HSE06": -0.29}, "d33_pm_per_V": {"r²SCAN+rVV10": 3.2, "r²SCAN": 3.0, "PBEsol": 3.3, "LDA": 3.4, "HSE06": 3.1}, "d31_pm_per_V": {"r²SCAN+rVV10": -1.6, "r²SCAN": -1.5, "PBEsol": -1.7, "LDA": -1.7, "HSE06": -1.5}, "d15_pm_per_V": {"r²SCAN+rVV10": -3.4, "r²SCAN": -3.1, "PBEsol": -3.5, "LDA": -3.7, "HSE06": -3.1}, "d33f_pm_per_V": {"r²SCAN+rVV10": 2.39, "r²SCAN": 2.23, "PBEsol": 2.45, "LDA": 2.49, "HSE06": 2.32}, "e31f_C_per_m2": {"r²SCAN+rVV10": -0.67, "r²SCAN": -0.61, "PBEsol": -0.65, "LDA": -0.71, "HSE06": -0.64}, "thickness_coupling_kt2_percent": {"r²SCAN+rVV10": 2.1, "r²SCAN": 1.8, "PBEsol": 2.0, "LDA": 2.3, "HSE06": 2.1}, "C33_GPa": {"r²SCAN+rVV10": 360, "r²SCAN": 356, "PBEsol": 338, "LDA": 362, "HSE06": 358}, "C11_GPa": {"r²SCAN+rVV10": 337, "r²SCAN": 334, "PBEsol": 316, "LDA": 337, "HSE06": 340}, "C12_GPa": {"r²SCAN+rVV10": 128, "r²SCAN": 124, "PBEsol": 120, "LDA": 130, "HSE06": 126}, "C13_GPa": {"r²SCAN+rVV10": 95, "r²SCAN": 92, "PBEsol": 90, "LDA": 98, "HSE06": 94}, "C44_GPa": {"r²SCAN+rVV10": 91, "r²SCAN": 92, "PBEsol": 85, "LDA": 89, "HSE06": 94}, "sound_speed_along_c_km_per_s": {"r²SCAN+rVV10": 8.04, "r²SCAN": 8.0, "PBEsol": 7.81, "LDA": 7.98, "HSE06": 8.03}, "gap_eV": {"r²SCAN+rVV10": 1.69, "r²SCAN": 1.69, "PBEsol": 1.22, "LDA": 1.42, "HSE06": 2.58}, "lattice_constants_A": {"r²SCAN+rVV10": [3.193, 5.182], "r²SCAN": [3.2, 5.193], "PBEsol": [3.2, 5.195], "LDA": [3.17, 5.149], "HSE06": [3.199, 5.184]}, "what_explains_them_in_r²SCAN+rVV10": {"c_over_a": 1.623, "mean_u": 0.3777, "least_and_most_buckling_of_a_column_A": [0.54, 0.7], "volume_per_cation_site_A3": 22.87, "density_g_per_cm3": 5.694, "by_element": {"Ga": {"coordination": 3.9, "bond_A": 1.942, "bader_charge_e": 1.66, "born_charge_11_33_e": [2.64, 2.77], "shift_against_N_pm_per_MV_per_cm": 0.24, "shift_against_N_pm_per_percent_of_strain": 0.81}, "Ge": {"coordination": 3.9, "bond_A": 1.88, "bader_charge_e": 2.06, "born_charge_11_33_e": [3.1, 3.19], "shift_against_N_pm_per_MV_per_cm": 0.2, "shift_against_N_pm_per_percent_of_strain": 0.78}, "Mg": {"coordination": 4.0, "bond_A": 2.036, "bader_charge_e": 1.7, "born_charge_11_33_e": [1.85, 2.0], "shift_against_N_pm_per_MV_per_cm": 0.24, "shift_against_N_pm_per_percent_of_strain": 1.25}, "N": {"coordination": 3.9, "bond_A": 1.942, "bader_charge_e": -1.72, "born_charge_11_33_e": [-2.6, -2.72]}}, "largest_shear_stress_that_the_held_shape_leaves_GPa": 0.3, "effective_polar_frequency_11_33_per_cm": [545, 523], "ions'_part_of_the_permittivity_33": {"linear": 5.15, "between fields of ±1 MV/cm": 5.15}, "with_the_ions_clamped": {"e33_C_per_m2": -0.76, "C33_GPa": 444}, "ions'_part_of_e33_C_per_m2": {"linear": 1.62, "between strains of ±0.5%": 1.62}}}}, "changes": {"from": "GaN, stress-free", "the wurtzite phase's static permittivity along c": {"r²SCAN+rVV10": 0.12, "r²SCAN": 0.12, "PBEsol": 0.22, "LDA": 0.23, "HSE06": 0.11, "methods_agree_on_the_sign": "yes"}, "the wurtzite phase's e33, in C/m²": {"r²SCAN+rVV10": 0.07, "r²SCAN": 0.06, "PBEsol": 0.08, "LDA": 0.09, "HSE06": 0.06, "methods_agree_on_the_sign": "yes"}, "the wurtzite phase's d33 with its plane clamped, in pm/V": {"r²SCAN+rVV10": 0.43, "r²SCAN": 0.41, "PBEsol": 0.49, "LDA": 0.51, "HSE06": 0.4, "methods_agree_on_the_sign": "yes"}, "the wurtzite phase's thickness coupling kt², in %": {"r²SCAN+rVV10": 0.5, "r²SCAN": 0.4, "PBEsol": 0.5, "LDA": 0.6, "HSE06": 0.5, "methods_agree_on_the_sign": "yes"}, "the wurtzite phase's C33, in GPa": {"r²SCAN+rVV10": -44, "r²SCAN": -43, "PBEsol": -44, "LDA": -47, "HSE06": -43, "methods_agree_on_the_sign": "yes"}}, "r²SCAN+rVV10_structure_of_the_wurtzite_phase": {"cell_A": [[9.578, 0.0, 0.0], [0.0, 11.059, 0.0], [0.0, 0.0, 10.363]], "fractional_positions": {"Ga": "0.9989 0.9964 0.9990; 0.1692 0.2502 0.9985; 0.0019 0.1656 0.2509; 0.1651 0.4134 0.2519; 0.0018 0.9988 0.5021; 0.1682 0.2478 0.5033; 0.0009 0.1667 0.7489; 0.1656 0.4152 0.7455; 0.0005 0.4982 0.9971; 0.9971 0.6659 0.2529; 0.1681 0.9217 0.2530; 0.9997 0.5016 0.5041; 0.1604 0.7534 0.5035; 0.9997 0.6679 0.7481; 0.1680 0.9149 0.7488; 0.3324 0.1651 0.2505; 0.4985 0.4156 0.2514; 0.4985 0.2471 0.5047; 0.3305 0.4995 0.9987; 0.5006 0.7501 0.9934; 0.5015 0.9230 0.2533; 0.5043 0.7540 0.5027; 0.4983 0.9141 0.7516; 0.8338 0.2504 0.9963; 0.6659 0.1647 0.2514; 0.6654 0.9995 0.5032; 0.8332 0.2452 0.5029; 0.6629 0.1683 0.7476; 0.8327 0.4159 0.7478; 0.6690 0.4991 0.9960; 0.8312 0.7531 0.9960; 0.8307 0.9217 0.2540; 0.6669 0.5002 0.5037; 0.8353 0.7532 0.5029; 0.6687 0.6672 0.7473; 0.8345 0.9181 0.7509", "Ge": "0.1677 0.7491 0.9969; 0.4988 0.2540 0.9988; 0.3338 0.6639 0.2503; 0.3308 0.4979 0.5020; 0.8355 0.4149 0.2524; 0.6688 0.6667 0.2529", "Mg": "0.3368 0.9994 0.9938; 0.3336 0.0000 0.5021; 0.3352 0.1654 0.7484; 0.5005 0.4163 0.7469; 0.3330 0.6689 0.7461; 0.6655 0.0003 0.9956", "N": "0.9987 0.9995 0.1883; 0.1652 0.2518 0.1882; 0.0001 0.1671 0.4374; 0.1684 0.4214 0.4383; 0.0003 0.0013 0.6894; 0.1583 0.2533 0.6867; 0.0010 0.1653 0.9403; 0.1657 0.4181 0.9379; 0.9942 0.4973 0.1908; 0.1709 0.7442 0.1862; 0.9975 0.6646 0.4372; 0.1587 0.9113 0.4350; 0.9980 0.5010 0.6897; 0.1574 0.7510 0.6860; 0.0043 0.6664 0.9445; 0.1598 0.9051 0.9418; 0.3339 0.9987 0.1942; 0.5022 0.2535 0.1850; 0.3331 0.1767 0.4342; 0.4955 0.4230 0.4379; 0.3322 0.9912 0.6968; 0.5070 0.2484 0.6835; 0.3403 0.1791 0.9474; 0.4996 0.4181 0.9512; 0.3311 0.5037 0.1922; 0.5011 0.7396 0.1928; 0.3320 0.6616 0.4328; 0.5081 0.9118 0.4362; 0.3255 0.4980 0.6758; 0.5095 0.7488 0.6838; 0.3271 0.6659 0.9482; 0.5028 0.9061 0.9359; 0.6679 0.0016 0.1931; 0.8331 0.2571 0.1897; 0.6669 0.1682 0.4371; 0.8339 0.4154 0.4330; 0.6689 0.0005 0.6908; 0.8340 0.2501 0.6892; 0.6611 0.1803 0.9395; 0.8353 0.4177 0.9388; 0.6738 0.5022 0.1941; 0.8271 0.7478 0.1902; 0.6698 0.6648 0.4318; 0.8339 0.9171 0.4407; 0.6758 0.5042 0.6853; 0.8346 0.7509 0.6891; 0.6685 0.6628 0.9396; 0.8398 0.9133 0.9366"}}, "run_times": ["one phase's search with PET-MAD, and its r²SCAN+rVV10 relaxations in our DFT code, 2 runs (96 atoms): 142 to 155 s each on 8 vCPUs (Intel Xeon).", "r²SCAN+rVV10 relaxations and responses to fields and strains, for 1 phase, in our DFT code (96 atoms): 3,852 s on 16 vCPUs (AMD EPYC).", "the phases relaxed again in r²SCAN, in our DFT code, with steps from PET-MAD (96 atoms): 60 s on 8 vCPUs (AMD EPYC).", "r²SCAN relaxations and responses to fields and strains, for 1 phase, in our DFT code (96 atoms): 2,990 s on 16 vCPUs (AMD EPYC).", "the phases relaxed again in PBEsol, in our DFT code, with steps from PET-MAD (96 atoms): 62 s on 8 vCPUs (Intel Xeon).", "PBEsol relaxations and responses to fields and strains, for 1 phase, in our DFT code (96 atoms): 3,784 s on 16 vCPUs (AMD EPYC).", "the phases relaxed again in LDA, in our DFT code, with steps from PET-MAD (96 atoms): 46 s on 8 vCPUs (AMD EPYC).", "LDA relaxations and responses to fields and strains, for 1 phase, in our DFT code (96 atoms): 3,227 s on 16 vCPUs (Intel Xeon).", "HSE06 relaxations and responses to fields and strains, for 1 phase, in our DFT code (96 atoms): 11,584 s on 16 vCPUs (AMD EPYC)."]}